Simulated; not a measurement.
{"property": "binding of a point defect to a dislocation", "host": "Ge", "host_structure": "diamond-cubic", "dislocation": "90° Shockley partial", "burgers_vector": "1/6⟨112⟩, 2.32 Å long", "line": "⟨110⟩", "glide_plane": "{111}", "form": "glide set, with the single-period reconstruction, which in r²SCAN lies 0.05 eV/Å above the lowest form found", "defect": "N in place of Ge", "series": ["Substitutes for Ge, and its vacancy, at the 90° Shockley partial (single period) in Ge, by defect", "N in place of Ge at the dislocations of Ge, by dislocation", "Substitutional N at the 90° Shockley partial (single period) in diamond-cubic elements, by host"], "definition": "The defect's energy in the perfect crystal less that at its best place found at the core, each over the same cell without it, so that a positive value means attraction. The defect is defined by the atoms added and removed, and may take any shape. The main value has the Fermi level at the middle of each method's own gap, and on each side the charge that HSE06 makes stable there, among those found. The cores' own bands keep their filling.", "cell": "A periodic cell of 576 atoms, 16.1 Å long along the line, has two straight dislocations of opposite sign, joined by a ribbon of intrinsic stacking fault. Each lies 20 Å from the nearest other, and the cell was strained to cancel its mean stress, except along the line. One dislocation takes the defect.", "method": "Plane-wave PAW DFT in our DFT code, at 0 K, with no vibrations or spin–orbit coupling. Every run has a cutoff of 330 eV (the middle of its fade, and below the program's default for many elements), with our DFT code's larger frozen core for Ge, and Gaussian smearing of 0.01 eV. r²SCAN relaxed the structures, at its own lattice. The values in HSE06 and a dielectric-dependent r²SCAN hybrid (5.6% exact exchange, which is 1/ε∞ in r²SCAN) are single points on those. Each supercell's energy follows our DFT code's search for lower electronic states, magnetic ones included. The reference is a perfect supercell of 576 atoms with the same length along the line. Forces are under 0.02 eV/Å, at the k-point (¼, ¼, ¼). Charged cells have Kumagai and Oba's correction, with r²SCAN's static permittivity (a mean of 17.7), and the two cells are aligned by the potential at the atoms farthest from the cores. A charge counts only where our own test finds its carriers bound to the defect, and not spread through the cell or along a core. A carrier that only a hybrid's own relaxation would trap is missed.", "search": "At the core the learned potential PET-MAD made 66 relaxations, from unlike sites and from random leaps. At each charge of the main search another learned potential relaxed 46 starts. DFT relaxed 12 structures: the lowest of those and some sites picked for their strain or bonding, and at other charges its own lowest and some with a bond opened. The perfect crystal was searched likewise, with 9 in DFT.", "known_errors": "This kind of calculation missed its small check against measurements. In Si, r²SCAN binds neutral O 44% and neutral B 90% more strongly than measured, and neutral Au 53% more weakly, though measurements average over sites. A weaker check of sites, mostly against images of nitride alloys, passed with 9 of 10: in eight cases in GaN, AlN and diamond (four from one experiment) r²SCAN puts the solute on the observed side of the core, as its size alone would, and in GaN it picks the dislocation that gathers more Al, but not the one that gathers more Mg. Binding energies in other hosts, and the charge levels, are unchecked. In 15 repeats, a cell with 1.8 times the atoms changed r²SCAN's binding by 0.025 eV (3%) on average, and by up to 0.08 eV (20%) for a charged dopant in GaAs. In 5, a longer line changed it by 0.016 eV (1%) on average. In 29 random cases, two searches from different seeds, one twice as wide and neither with exchanges of atoms, gave main values within 0.05 eV in 25. For a vacancy and an interstitial in SiC they differed by 0.6 and 0.7 eV (19 and 66%). In 6 cases the energy at some charge differed by over 0.1 eV, so the other charges and the levels are less sure. On 67 bindings in 14 semiconductors, r²SCAN in VASP differed by 0.024 eV (2%) on average, and at most by 0.18 eV (43%), for Cu in InP. That leaves out five in which VASP ended in another spin state, and those in which it gave no value. In 58 tests of r²SCAN, PBEsol and RPBE on small cells, these settings gave forces within 0.5% of those at 600 eV with the default cores.", "doubts": ["Some of these results are doubtful; see the notes after them."], "charge": {"at_the_core": -1, "in_the_perfect_crystal": -1}, "binding_energy_eV": {"r²SCAN": 1.38, "HSE06": 1.39, "dielectric-dependent r²SCAN hybrid": 1.39}, "by_charge": {"+1": {"r²SCAN at the core": "4 Ge at 2.05–2.18 Å, 0.0 μB", "r²SCAN in the perfect crystal": "4 Ge at 2.13–2.14 Å, 0.0 μB", "binding_eV": {"r²SCAN": 1.07, "HSE06": 1.13}}, "0": {"r²SCAN at the core": "leaves holes in a band", "r²SCAN in the perfect crystal": "4 Ge at 2.12–2.15 Å, 1.0 μB"}, "−1": {"r²SCAN at the core": "3 Ge at 1.90–1.99 Å, 0.0 μB", "r²SCAN in the perfect crystal": "3 Ge at 1.94 Å, 0.0 μB", "binding_eV": {"r²SCAN": 1.38, "HSE06": 1.39}}, "−3": {"r²SCAN at the core": "not calculated", "r²SCAN in the perfect crystal": "leaves electrons in a band"}}, "charge_levels": {"about": "Transitions between the charges that count, in eV above the perfect crystal's valence edge, so with no shallow, hydrogen-like ones. HSE06 has only the charges that r²SCAN makes stable, or nearly so, in or near its gap, at the core or in the crystal. The core's are given only within the window in which the clean core stays neutral, as judged by the clean array's bands and by opening a bond to trap two carriers.", "r²SCAN": {"crystal's_gap": 0.34, "in_the_perfect_crystal": {"+1/0": 0.11, "0/−1": 0.22}, "window": [0.02, 0.25], "at_the_core": "none found", "binding_eV_with_the_Fermi_level_at_the_window's_ends": [1.09, 1.38]}, "HSE06": {"crystal's_gap": 0.77, "in_the_perfect_crystal": {"+1/0": 0.34, "0/−1": 0.36}, "window": [0.04, 0.61], "binding_eV_with_the_Fermi_level_at_the_window's_ends": [1.13, 1.39]}}, "by_place": {"about": "r²SCAN's binding at each unlike place that it relaxed, with the charge +1 there and in the perfect crystal. It leaves out 3 where the defect didn't hold that charge or the other dislocation changed, which may be lower.", "columns": ["x from the core's middle (Å)", "y", "the clean site's volume (% over the crystal's)", "nearest atoms", "binding (eV)"], "rows": [[-0.4, -4.0, -6.1, "4 Ge at 2.05–2.18 Å", 1.07], [10.1, 9.4, 0.1, "4 Ge at 2.12–2.15 Å", 0.01, "between the dislocations"]]}, "structures_in_r²SCAN": {"about": "Of the main states. Atoms are given in Å from the guest, with z along the line, and at the core y normal to {111}. The crystal's nearest neighbours are 2.46 Å apart. A Löwdin charge depends on its basis, and suits only a comparison of the two places.", "clean_core": {"period_ang": 4.02, "in_8.03_ang_of_line": {"rings_of_3_4_5_or_7_atoms": {"5": 2, "7": 6}, "atoms_without_their_four_usual_neighbours": {}}, "shortest_and_longest_bonds_ang": {"Ge–Ge": [2.4, 2.56]}, "least_and_greatest_bond_angle_deg": [96, 134]}, "at_the_core": {"ang_from_the_core's_middle": 2.2, "side": "the extra half-plane's (compressed)", "clean_site's_Voronoi_volume_percent_over_the_crystal's": -0.6, "clean_site's_neighbours": {"Ge": 4}, "electron's_potential_energy_at_the_clean_site_over_the_far_atoms'_eV": 0.05, "nearest_atoms": "3 Ge at 1.90–1.99 Å", "ang_off_its_site": 0.77, "host_atoms_that_moved_over_0.3_bonds": 1, "Lowdin_charge_e": -0.78, "moment_added_to_the_cell_muB": 0.0, "charge_correction_eV": 0.04, "atoms": ["N 0.00 0.00 0.00", "Ge 0.60 0.91 -1.56", "Ge -0.06 -1.91 -0.05", "Ge -0.22 0.85 1.79", "Ge -2.81 0.29 1.68", "Ge 2.55 0.32 2.08", "Ge 2.98 0.33 -1.88", "Ge -0.55 0.13 -3.54", "Ge 0.97 -2.91 1.97", "Ge 1.01 -2.97 -2.02", "Ge -2.29 -2.93 -0.18", "Ge -2.92 0.17 -2.54", "Ge -0.08 3.41 1.89", "Ge 0.06 3.42 -1.92", "Ge -3.87 1.09 -0.39", "Ge 3.94 1.15 0.19", "Ge 3.23 -2.07 1.99", "Ge -3.36 -2.12 1.83", "Ge 3.26 -2.12 -2.03", "Ge -0.63 0.20 4.37"]}, "in_the_perfect_crystal": {"nearest_atoms": "3 Ge at 1.94 Å", "ang_off_its_site": 0.91, "host_atoms_that_moved_over_0.3_bonds": 0, "Lowdin_charge_e": -0.76, "moment_added_to_the_cell_muB": 0.0, "charge_correction_eV": 0.04, "atoms": ["N 0.00 0.00 0.00", "Ge -1.61 -0.92 0.56", "Ge 0.33 1.83 0.56", "Ge 1.30 -0.92 -1.11", "Ge 1.48 -1.05 2.53", "Ge 0.40 -0.28 -3.30", "Ge -0.76 2.97 -1.33", "Ge -3.05 -0.28 -1.33", "Ge -0.69 2.81 2.66", "Ge -2.88 -0.29 2.66", "Ge -1.76 -3.45 0.73", "Ge 2.67 2.81 0.73", "Ge 1.53 -3.45 -1.15", "Ge 3.76 -0.29 -1.15", "Ge -3.07 2.17 -1.33", "Ge 0.40 2.17 -3.33", "Ge -1.91 -1.10 -3.33"]}}, "notes_on_the_results": {"doubts": ["With the guest replaced by Ge again, the dislocation relaxed up to 0.39 eV below the clean cell in r²SCAN. In every method such a fall is taken off the binding of each state whose core has changed in that way, which for the main one is 0.39 eV in r²SCAN, 0.40 eV in HSE06 and 0.40 eV in the dielectric-dependent r²SCAN hybrid. A state that is only about halfway there is unsure by the whole fall, and a level includes any difference between its two charges' falls.", "Our DFT code warned of gap_may_close in HSE06 and the dielectric-dependent r²SCAN hybrid."]}, "run_times": ["r²SCAN relaxation of the host alone in the dipole's cell, with a search for lower electronic states, in our DFT code (576 atoms): 386 s on 32 vCPUs (AMD EPYC).", "a search of a defect's sites and shapes, with the learned potential PET-MAD, 2 runs (576 atoms): 235 to 305 s each on 16 vCPUs (AMD EPYC).", "r²SCAN relaxation of the defect in the dipole's cell, with a search for lower electronic states, in our DFT code, 12 runs (576 atoms): 31 to 62 s each on one H100.", "relaxations with a learned potential, and not DFT, 8 runs (576 atoms): 5 to 15 s each on one shared H100.", "r²SCAN relaxation of the host after the guest has left, in the dipole's cell, with a search for lower electronic states, in our DFT code, 2 runs (576 atoms): 30 to 31 s each on one H100.", "HSE06 single point of the defect in the dipole's cell, with a search for lower electronic states, in our DFT code, 2 runs (576 atoms): 54 to 62 s each on one H100.", "HSE06 single point of the host alone in the dipole's cell, with a search for lower electronic states, in our DFT code (576 atoms): 48 s on one H200.", "HSE06 single point of the host after the guest has left, in the dipole's cell, with a search for lower electronic states, in our DFT code (576 atoms): 49 s on one H100.", "r²SCAN relaxation of carriers that the clean core traps, in the dipole's cell, with a search for lower electronic states, in our DFT code, 2 runs (576 atoms): 402 to 1,248 s each on 32 vCPUs (AMD EPYC).", "dielectric-dependent r²SCAN hybrid single point of the defect in the dipole's cell, with a search for lower electronic states, in our DFT code (576 atoms): 70 s on one H100.", "dielectric-dependent r²SCAN hybrid single point of the host alone in the dipole's cell, with a search for lower electronic states, in our DFT code (576 atoms): 57 s on one H200.", "dielectric-dependent r²SCAN hybrid single point of the host after the guest has left, in the dipole's cell, with a search for lower electronic states, in our DFT code (576 atoms): 71 s on one H100.", "r²SCAN relaxation of the host alone in the perfect supercell, with a search for lower electronic states, in our DFT code (576 atoms): 359 s on 32 vCPUs (AMD EPYC).", "r²SCAN relaxation of the defect in the perfect supercell, with a search for lower electronic states, in our DFT code, 9 runs (576 atoms): 29 to 76 s each on one H100.", "HSE06 single point of the defect in the perfect supercell, with a search for lower electronic states, in our DFT code, 3 runs (576 atoms): 48 to 54 s each on one H100.", "HSE06 single point of the host alone in the perfect supercell, with a search for lower electronic states, in our DFT code (576 atoms): 46 s on one H200.", "dielectric-dependent r²SCAN hybrid single point of the defect in the perfect supercell, with a search for lower electronic states, in our DFT code (576 atoms): 67 s on one H100.", "dielectric-dependent r²SCAN hybrid single point of the host alone in the perfect supercell, with a search for lower electronic states, in our DFT code (576 atoms): 62 s on one H200."]}